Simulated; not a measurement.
{"formula": "Ba3Lu2O5Te", "space_group": "P4/mmm", "property": "relaxed structure and formation energy", "method": {"name": "r²SCAN", "program": "dft", "known_error": "On oxides and halides in our tests, it missed measured formation enthalpies by 0.07 eV per atom and volumes by 1% on average. Its competing phases and elements may have used any of our builds. Put on one zero, their energies agreed within 0.13 meV per atom in nine of ten, but about one magnetic run in fifty ended in another state."}, "notes": ["A learned potential took the relaxation's first steps, and DFT finished it. No distortion of lower symmetry was looked for, except any that an order of spins or orbitals brings, so the crystal may be unstable against one.", "The values with spin–orbit coupling rest on a further run, with no atom moved. All the others leave it out.", "The hull is built from a list of measured and predicted phases of these elements, in the same method. Most of those were relaxed by a learned potential and then loosely by DFT, which in a few left the potential's cell as it was.", "A label such as Ba1 counts that element's sites, in the structure's order.", "Our list of phases has no other structure of this formula, so none was compared.", "The gap in r²SCAN is typically 20 to 30% too narrow, by our tests.", "With spin–orbit coupling a gap in r²SCAN is usually too narrow, so it needn't be nearer the real one than the gap without."], "values": {"formation_energy_eV_per_atom": -3.185, "energy_above_hull_meV_per_atom": 0, "cohesive_energy_eV_per_atom": 6.03, "band_gap_eV": 2.52, "gap_is_direct": true, "least_direct_gap_eV": 2.52, "density_g_per_cm3": 7.18, "volume_Å3_per_atom": 20.38, "magnetic_order": "none", "formation_energy_with_spin_orbit_eV_per_atom": -3.183, "band_gap_with_spin_orbit_eV": 2.27, "least_direct_gap_with_spin_orbit_eV": 2.27, "dimensions_of_bonding": 3, "is_polar": false, "nearest_neighbours_Å": {"Lu–O": 2.07, "Ba–O": 2.72, "Ba–Te": 3.64}, "neighbours": {"Ba1": "12 O (4 at 3.09 and 8 at 3.18 Å) [BaO₁₂ cuboctahedron]", "Ba2": "4 O at 2.72 Å, 4 Lu at 3.61 Å and 4 Te at 3.64 Å [BaO₄Te₄ square antiprism]", "Lu": "5 O (1 at 2.07 and 4 at 2.20 Å), 8 Ba (4 at 3.61 and 4 at 3.71 Å) and 1 Te at 3.82 Å [LuO₅Te octahedron, uneven bonds, angles 83 to 97°]", "O1": "2 Lu at 2.07 Å (180° apart) and 4 Ba at 3.09 Å", "O2": "2 Lu at 2.20 Å (167° apart) and 4 Ba (2 at 2.72 and 2 at 3.18 Å)", "Te": "8 Ba at 3.64 Å and 2 Lu at 3.82 Å"}, "shortest_distances_of_other_pairs_Å": {"Ba–Ba": 3.88}, "lowest_mixture_of_other_formulas": [{"formula": "Ba3Lu4O9", "space_group": "R3", "share_of_atoms": 0.727, "formation_energy_eV_per_atom": -3.486, "structure_is_from": "the Materials Project"}, {"formula": "Ba2OTe", "space_group": "P4/nmm", "share_of_atoms": 0.182, "formation_energy_eV_per_atom": -2.486, "structure_is_from": "the Materials Project"}, {"formula": "BaTe", "space_group": "Fm-3m", "share_of_atoms": 0.091, "formation_energy_eV_per_atom": -2.121, "structure_is_from": "the Materials Project"}], "energy_above_that_mixture_meV_per_atom": -5}, "structure": {"cell": {"a": 4.364, "c": 11.771}, "sites": [["Ba", "1a", 0, 0, 0], ["Ba", "2g", 0, 0, 0.3353], ["Lu", "2h", 0.5, 0.5, 0.1756], ["O", "1c", 0.5, 0.5, 0], ["O", "4i", 0, 0.5, 0.197], ["Te", "1d", 0.5, 0.5, 0.5]], "relaxed_in": "r²SCAN", "before_relaxation": {"source": "a calculated one, made by putting other elements into a structure from the Materials Project or the Crystallography Open Database and relaxing it with the learned potential PET-OMat", "space_group": "P4/mmm", "cell": {"a": 4.382, "c": 11.882}, "sites": [["Ba", "1a", 0, 0, 0], ["Ba", "2g", 0, 0, 0.3363], ["Lu", "2h", 0.5, 0.5, 0.1745], ["O", "1c", 0.5, 0.5, 0], ["O", "4i", 0, 0.5, 0.1968], ["Te", "1d", 0.5, 0.5, 0.5]]}}, "notes_on_the_results": {"notes": ["Through its 12 O, Ba1 shares faces with 6 Ba and 8 Lu, and corners with 12 Ba. Through its 4 O and 4 Te, Ba2 shares faces with 6 Ba and 4 Lu, edges with 4 Ba, and corners with 12 Ba and 4 Lu. Through its 5 O and 1 Te, Lu shares faces with 8 Ba, and corners with 4 Ba and 6 Lu (Lu–O/Te–Lu 167 to 180°).", "The formation energy is relative to bcc Ba, hcp Lu (ferromagnetic in r²SCAN, unlike the real metal; the moments lower that metal by about 25 meV per Lu atom), O₂ molecules and trigonal Te.", "The relaxed crystal is itself among the listed phases, one from our own calculations.", "No moments survive from a start with parallel spins.", "The band gap is direct, at Γ."]}, "run_times": {"relaxation_and_ground_state": ["r²SCAN single point, 3 runs (11 atoms): from 6 s (32 k-points) to 14 s (196 k-points) on 4 vCPUs, summing to 29 s.", "r²SCAN relaxation (11 atoms, 50 k-points, 5 steps): 10 s on 4 vCPUs (Intel Xeon 6975P-C).", "r²SCAN single point with band energies, 2 runs (11 atoms, 50 k-points): 10 s (bands at 6 k-points) and 25 s (bands at 40 k-points) on 4 vCPUs (Intel Xeon).", "r²SCAN+SOC single point with band energies, 2 runs (11 atoms, 32 k-points): 14 s (bands at 10 k-points) and 82 s (with a search for the band edges over many further k-points) on 4 vCPUs.", "Together these used 11 vCPU-minutes."]}}